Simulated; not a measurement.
{"formula": "Rb2CuAuF6", "space_group": "I4/mmm", "property": "refractive index and optical absorption", "method": {"name": "r²SCAN by independent particles, moved to HSE06's gap, without excitons, local fields, phonons or spin–orbit coupling", "program": "dft", "known_error": "We have no test on magnets, and in our tests on 54 other crystals with direct gaps over 1.2 eV, it missed the refractive index measured below the gap by 3% on average."}, "notes": ["The onsets share the error of HSE06's gap. In our tests on 44 magnetic insulators of 3d metals, HSE06 missed the measured gap, mostly an edge of absorption, by 0.7 eV on average, and was usually too wide.", "The remaining notes are on the crystal's structure and ground state.", "r²SCAN can choose the wrong magnetic order, or give one to a crystal that really has none."], "caution": "Some of these results are doubtful; see the notes after them.", "structure": {"cell": {"a": 5.943, "c": 9.143}, "sites": [["Rb", "4d", 0, 0.5, 0.25], ["Cu", "2a", 0, 0, 0], ["Au", "2b", 0, 0, 0.5], ["F", "4e", 0, 0, 0.2036], ["F", "8h", 0.2487, 0.2487, 0]], "relaxed_in": "r²SCAN", "starting_structure": "a calculated one from the Open Quantum Materials Database"}, "values": {"refractive_index_at_long_wavelengths": 1.93, "electronic_permittivity": 3.72, "refractive_index_at_589_nm": 2.19, "refractive_index_at_589_nm_by_polarisation": {"across c": 2.41, "along c": 1.68}, "birefringence_at_long_wavelengths": 0.488, "birefringence_at_589_nm": 0.8, "abbe_number": null, "onset_of_direct_absorption_at_1_per_μm_eV": 2.57, "onset_above_band_gap_eV": 0.07, "onset_of_direct_absorption_at_10_per_μm_eV": 2.8, "direct_absorption_at_589_nm_per_μm": 0, "efficiency_of_an_ideal_solar_cell_0.5_μm_thick_by_direct_absorption_percent": 10.7}, "ground_state": {"method": "r²SCAN", "program": "dft", "energy_above_hull_meV_per_atom": 54, "magnetic_order": "antiferromagnetic"}, "notes_on_the_results": {"notes": ["Every transition is moved up by 1.78 eV, which makes the least direct gap 2.57 eV, as in HSE06. The band gap in HSE06 is 2.51 eV, and without phonons nothing is absorbed between the two.", "The transition across r²SCAN's least direct gap is weak: its Kane energy 2|p|²/m is 0.28 eV, as a mean over polarisations (0.42 across c and 0.00 along c). The first transition at that point whose mean Kane energy is 1 eV or more lies 0.94 eV higher.", "Some polarisation reaches 1 per μm at 2.57 eV, and at 3.27 eV all of them do, a spread of 0.70 eV. By axis, it is first reached at 2.57 eV across c and 3.27 eV along c.", "Up to 10 eV, the mean ε₂, smoothed by 0.1 eV, has 5 peaks, of which the lowest in energy and the most prominent are 8.0 at 2.9 eV, 1.8 at 4.5 eV, 1.1 at 7.0 eV and 1.1 at 8.6 eV.", "The mean index rises by 0.5178 from 656 to 486 nm, for an Abbe number of 2.3, which doesn't count, since the crystal absorbs at or near those wavelengths.", "Sunlight (AM1.5G) offers 6.1 mA/cm² above the band gap of 2.51 eV, of which a film 500 nm thick on a mirror, with no reflection at its front, absorbs 5.3 by direct transitions. With only the radiative loss of a perfect absorber with that gap, a film's efficiency would be 10.7%. That is as uncertain as the absorption near the edge.", "The shift exceeds the gap that it corrects, so the strength of the absorption near the edge is uncertain. Where that absorption is strong, the index is uncertain too, even at long wavelengths. In a magnet one shift for all transitions is crude, and those within an ion's own shell, which colour many such crystals, are missing. Its magnetic order, with its orbitals, has less symmetry than the given structure, and so adds to any difference between polarisations. Domains, or warmth, would average that part out. If p, d or f levels of Au form a band edge, spin–orbit coupling mixes them, which can brighten a weak or forbidden transition, though not one that parity forbids, and can shrink the spread between polarisations.", "The order of its spins splits polarisations that the given structure makes alike, so the spread of the onsets is unsure, and the birefringence may owe something to that order.", "The remaining notes are on the crystal's structure and ground state.", "In its magnetic order, a distortion strains the crystal by up to 2.0% and shifts atoms by up to 0.10 Å, which is averaged out in the structure that is given.", "Without a U, the gap in r²SCAN of a compound with moments on an open d shell can be several times too narrow."]}, "run_times": {"this_property": ["HSE06 single point with band energies (20 atoms, 32 k-points, bands at 4 k-points, spin-polarised): 94 s on 16 vCPUs (Intel Xeon).", "r²SCAN single point with independent-particle optics (20 atoms, 128 k-points, 64-point k-mesh for the optics, 165 bands, k·p interpolation between the k-points, spin-polarised): 88 s on 16 vCPUs (Intel Xeon).", "r²SCAN single point with independent-particle optics (20 atoms, 128 k-points, 1 k-point for the optics, 27 empty bands, spin-polarised): 46 s on 16 vCPUs (Intel Xeon).", "Together these used 61 vCPU-minutes."]}}